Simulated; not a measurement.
{"formula": "Ba5In4Te4S7", "space_group": "Imm2", "property": "spontaneous polarisation and its reversal", "method": {"name": "r²SCAN+rVV10, by the Berry phase along a path from a relaxed non-polar structure, at 0 K", "program": "The DFT code, with our own scripts for that structure, the path, the branch and the barrier", "known_error": "In our tests on 22 ferroelectric phases, the polarisation at 0 K was typically 28% from the one measured at finite temperature and usually too high, by half or more in all five with barriers under 5 meV per atom. At worst it was 6.6 times the measured one in SrBi₂Ta₂O₉ and 3.5 times in Sn₂P₂S₆, or 1.9 and 2.3 times other published values, which we took up only after seeing those misses. No measurement tests the barrier or the field."}, "notes": ["The polarisation is the change from the reference, a non-polar structure halfway to the reversed crystal, on the one branch that the Berry phase follows over 7 points of a path from there to the crystal, which are interpolated and not relaxed. It is the charge that this route carries, and one that moves other atoms, or turns whole molecules, can give another size or the opposite sign.", "The reference was relaxed with its symmetry held, and is given with its own axes, origin and order of sites.", "The shifts of the crystal's sites run from the reference to the crystal, and are measured from the mean of the S atoms.", "The reference is the top of the path. Another route could be easier.", "The ideal field comes from the path's steepest slope of the energy against the polarisation, with the whole crystal turning over at once. Real crystals switch at far lower fields, by moving the walls between domains, if they don't break down first.", "The search went on to far references, which take a large shear, or a shift of over 1.2 Å for some atom or 0.56 Å as a root mean square.", "The values leave out spin–orbit coupling.", "The remaining notes are on the crystal's structure and ground state.", "The gap in r²SCAN+rVV10 is typically 20 to 30% too narrow, by our tests."], "values": {"spontaneous_polarisation_μC_per_cm2": 18.2, "switching_barrier_upper_bound_meV_per_atom": 141, "polar_well_depth_upper_bound_meV_per_atom": 141, "ideal_switching_field_upper_bound_MV_per_cm": 64.7, "its_components_along_the_axes_μC_per_cm2": {"c": -18.2}, "quanta_between_branches_μC_per_cm2": {"c": 18.7}, "shifts_along_the_polarisation_Å": {"Ba1": 1.15, "Ba2": 0.04, "Ba3": 0.04, "In1": 0.2, "In2": 1.08, "Te1": 0.03, "Te2": 0.68, "S1": -0.2, "S2": 0.21, "S3": 0.02, "S4": -0.13}, "reference_band_gap_eV": 0.73, "reference_energy_above_the_crystal_meV_per_atom": 141, "reference_structure": {"space_group": "Immm", "cell": {"a": 4.405, "b": 7.067, "c": 40.848}, "sites": [["Ba", "2a", 0, 0, 0], ["Ba", "4i", 0, 0, 0.1121], ["Ba", "4j", 0.5, 0, 0.31], ["In", "4i", 0, 0, 0.4418], ["In", "4j", 0.5, 0, 0.1956], ["Te", "4i", 0, 0, 0.2378], ["Te", "4j", 0.5, 0, 0.4031], ["S", "2c", 0.5, 0.5, 0], ["S", "4j", 0.5, 0, 0.0563], ["S", "8l", 0, 0.2445, 0.3437]]}}, "structure": {"cell": {"a": 4.391, "b": 39.104, "c": 7.361}, "sites": [["Ba", "2a", 0, 0, 0], ["Ba", "4d", 0, 0.1134, 0.1506], ["Ba", "4d", 0, 0.1846, 0.6505], ["In", "4d", 0, 0.302, 0.6298], ["In", "4d", 0, 0.4458, 0.0092], ["Te", "4d", 0, 0.0893, 0.6524], ["Te", "4d", 0, 0.2407, 0.0633], ["S", "2b", 0, 0.5, 0.1831], ["S", "4d", 0, 0.3418, 0.8835], ["S", "4d", 0, 0.3474, 0.3977], ["S", "4d", 0, 0.4476, 0.6744]], "relaxed_in": "r²SCAN+rVV10", "starting_structure": "a measured one from the Crystallography Open Database"}, "ground_state": {"method": "r²SCAN+rVV10", "program": "dft", "energy_above_hull_meV_per_atom": 1, "magnetic_order": "none"}, "notes_on_the_results": {"notes": ["The path has a gap at every point that was calculated.", "A far one, in space group P-1, lies 359 meV per atom above the crystal. It gives no polarisation, since it has no gap, or one under 0.15 eV, in r²SCAN+rVV10 (whose gaps are usually too narrow)."]}, "run_times": {"this_property": ["r²SCAN+rVV10 relaxation, 4 runs (20 atoms): from 10 s (48 k-points, 2 steps) to 37 s (18 k-points, 16 steps) on 16 vCPUs (AMD EPYC), summing to 1.7 min.", "r²SCAN+rVV10 single point, 2 runs (20 atoms): 12 s (96 k-points) and 38 s (160 k-points) on 16 vCPUs (AMD EPYC).", "r²SCAN+rVV10 single point with band energies, 2 runs (20 atoms, 49 k-points): 12 s (bands at 17 k-points) and 17 s (bands at 61 k-points) on 16 vCPUs (AMD EPYC).", "r²SCAN+rVV10 single point with Berry-phase polarisation, 7 runs (20 atoms, 6×6×6 k-mesh): 2.4 to 3.3 min each on 16 vCPUs (AMD EPYC), summing to 20 min.", "Together these used 6.2 vCPU-hours."]}}